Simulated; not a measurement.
{"formula": "TlCdHfF7", "space_group": "Cmcm", "property": "electric field gradients and quadrupole couplings", "method": {"name": "r²SCAN", "program": "dft", "known_error": "In our tests on 74 crystals, 83 quadrupole couplings of various elements lay typically 10% from the measured ones, and within 25% four times in five, though small ones can be far off."}, "notes": ["The gradients are for atoms at rest. Vzz is the tensor's principal value of largest size. A coupling is the size of eQVzz/h, for the isotope's tabulated quadrupole moment Q (Stone, IAEA, INDC(NDS)-0833, 2021). A site's number counts its element's sites in the structure's order.", "Spin–orbit coupling is left out, which can move the gradients at and beside Tl and Hf. In our tests it moved some heavy elements' by next to nothing, and Bi's in Bi₂Se₃ by over half.", "We haven't compared a gradient at Tl with measurement, so the known error doesn't cover it.", "The remaining notes are on the crystal's structure and ground state.", "The gap of a halide in r²SCAN is typically 25 to 35% too narrow, by our tests.", "With spin–orbit coupling a gap in r²SCAN is usually too narrow, so it needn't be nearer the real one than the gap without."], "caution": "Some of these results are doubtful; see the notes after them.", "values": {"sites": {"Tl": {"Vzz_1e21_V_per_m2": -6.35, "asymmetry": 0.68}, "Cd": {"Vzz_1e21_V_per_m2": 4.1, "asymmetry": 0.98}, "Hf": {"Vzz_1e21_V_per_m2": -5.01, "asymmetry": 0.19, "Vzz_axis": "along b (towards a neighbouring F)", "isotope": "177Hf", "quadrupole_coupling_size_MHz": 408, "highest_NQR_line_MHz": 87.2}, "F1": {"Vzz_1e21_V_per_m2": 8.85, "asymmetry": 0.69}, "F2": {"Vzz_1e21_V_per_m2": 6.43, "asymmetry": 0.07}, "F3": {"Vzz_1e21_V_per_m2": 4.62, "asymmetry": 0.15}, "F4": {"Vzz_1e21_V_per_m2": 4.68, "asymmetry": 0.35}}}, "structure": {"cell": {"a": 6.815, "b": 11.052, "c": 8.491}, "sites": [["Tl", "4a", 0, 0, 0], ["Cd", "4c", 0, 0.3082, 0.25], ["Hf", "4c", 0, 0.6932, 0.25], ["F", "4c", 0, 0.5101, 0.25], ["F", "8f", 0, 0.2967, 0.5141], ["F", "8g", 0.1767, 0.8489, 0.25], ["F", "8g", 0.2055, 0.1415, 0.25]], "relaxed_in": "r²SCAN", "starting_structure": "a calculated one from the Materials Project"}, "ground_state": {"method": "r²SCAN", "program": "dft", "energy_above_hull_meV_per_atom": 0, "magnetic_order": "none"}, "notes_on_the_results": {"notes": ["Where the asymmetry is near 1, Vzz's sign and axis say little."]}, "run_times": {"this_property": ["r²SCAN single point with electric field gradients (20 atoms, 144 k-points): 48 s on 4 vCPUs (Intel Xeon)."]}}